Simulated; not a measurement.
{"formula": "C13H10BrClN2PdS", "space_group": "P-1", "property": "band gap", "method": {"name": "HSE06, without phonons or spin–orbit coupling, but for the values that name the coupling", "program": "dft", "known_error": ""}, "notes": ["Coordinates of k are in the reciprocal axes of the conventional cell."], "values": {"band_gap_eV": 2.31, "gap_type": "indirect, but nearly direct", "valence_top_at": "zone-boundary point k = (0, 0, 0.5)", "conduction_bottom_at": "Γ", "least_direct_gap_eV": 2.33, "least_direct_gap_at": "zone-boundary point k = (0, 0, 0.5)", "band_gap_with_spin_orbit_eV": 2.3}, "structure": {"cell": {"a": 7.195, "b": 8.803, "c": 11.229, "alpha": 106.59, "beta": 92.91, "gamma": 97.86}, "sites": [["N", "2i", 0.2223, 0.0835, 0.0174], ["N", "2i", 0.2641, 0.9423, 0.9807], ["H", "2i", 0.0852, 0.4403, 0.3696], ["H", "2i", 0.0791, 0.4677, 0.8581], ["H", "2i", 0.1384, 0.3616, 0.1445], ["H", "2i", 0.1892, 0.9784, 0.3907], ["H", "2i", 0.2227, 0.381, 0.9478], ["H", "2i", 0.2558, 0.0845, 0.7984], ["H", "2i", 0.2688, 0.3685, 0.7918], ["H", "2i", 0.3205, 0.961, 0.5798], ["H", "2i", 0.3985, 0.6862, 0.5151], ["H", "2i", 0.4296, 0.5383, 0.6718], ["Pd", "2i", 0.2842, 0.8167, 0.1006], ["C", "2i", 0.1181, 0.3224, 0.3236], ["C", "2i", 0.134, 0.2121, 0.3896], ["C", "2i", 0.1456, 0.2776, 0.1981], ["C", "2i", 0.1781, 0.0594, 0.335], ["C", "2i", 0.1899, 0.1253, 0.1413], ["C", "2i", 0.2074, 0.0138, 0.21], ["C", "2i", 0.2199, 0.4423, 0.8761], ["C", "2i", 0.2934, 0.9654, 0.7692], ["C", "2i", 0.3035, 0.8801, 0.8564], ["C", "2i", 0.3276, 0.8947, 0.6473], ["C", "2i", 0.3537, 0.7259, 0.8208], ["C", "2i", 0.3724, 0.74, 0.6111], ["C", "2i", 0.388, 0.6563, 0.698], ["S", "2i", 0.389, 0.6252, 0.9351], ["Br", "2i", 0.3251, 0.6887, 0.2635], ["Cl", "2i", 0.0954, 0.2651, 0.5463]], "relaxed_in": "r²SCAN+rVV10", "starting_structure": "a measured one from the Crystallography Open Database"}, "ground_state": {"method": "r²SCAN+rVV10", "program": "dft", "energy_above_hull_meV_per_atom": 343, "band_gap_eV": 1.58, "magnetic_order": "none"}, "notes_on_the_results": {"notes": ["At their nearest, the two edges' k-points lie 0.29 Å⁻¹ apart.", "The gap with spin–orbit coupling is HSE06's, less the 0.01 eV that the coupling takes from the gap in r²SCAN on this structure."]}, "run_times": {"this_property": ["HSE06 single point with band energies (58 atoms, 18 k-points, bands at 7 k-points): 66 s on 32 vCPUs (Intel Xeon).", "r²SCAN single point, 2 runs (58 atoms): 8 s (18 k-points) and 28 s (72 k-points) on 16 vCPUs (AMD EPYC).", "r²SCAN single point with band energies, 3 runs (58 atoms, 18 k-points): from 7 s (bands at 15 k-points) to 40 s (bands at 52 k-points) on 16 vCPUs, summing to 67 s.", "r²SCAN+SOC single point with band energies (58 atoms, 18 k-points, with a search for the band edges over many further k-points): 30 s on 16 vCPUs (AMD EPYC).", "Together these used 71 vCPU-minutes.", "Of these, the runs added for a study of the band edges with spin–orbit coupling (methods run: r²SCAN, r²SCAN+SOC) used 35 vCPU-minutes.", "A calculation may also rest on runs that weren't added for it."]}}